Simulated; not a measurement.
{"formula": "Li2Yb5O4(BO3)3", "space_group": "P2_1/m", "property": "magnetic ground state among collinear orders", "method": {"name": "r²SCAN", "program": "dft", "known_error": "On compounds of Ce, Yb and the actinides in our tests, it told rightly whether a magnet has a net moment or is an antiferromagnet in 29 of 41, and gave moments to 30 of 43 that have no magnetic order. Its competing phases and elements may have used any of our builds. Put on one zero, their energies agreed within 0.13 meV per atom in nine of ten, but about one magnetic run in fifty ended in another state."}, "notes": ["The moments are spins alone, and a site's is that within a sphere whose radius is about 0.4 of its atom's shortest bond.", "A label such as Yb1 counts that element's sites, in the structure's order.", "The values with spin–orbit coupling rest on a further run, with no atom moved and the spins started along c. All the others leave it out.", "r²SCAN binds trivalent Yb too weakly, by about 0.6 eV for each Yb atom beyond its usual error, and divalent YbCl₂ by 0.4, in our tests against measurement. It also puts Yb's filled 4f levels too high, which narrows the gap of a compound of divalent Yb or closes it.", "Beside the open 4f shell of trivalent Ce, Eu or Yb, the gap in r²SCAN usually opens at the 4f levels, and was 4 to 8 times too narrow in our tests on five oxides.", "With spin–orbit coupling a gap in r²SCAN is usually too narrow, so it needn't be nearer the real one than the gap without."], "caution": "Some of these results are doubtful; see the notes after them.", "structure": {"cell": {"a": 10.101, "b": 3.518, "c": 15.563, "beta": 105.1}, "sites": [["Li", "2e", 0.1144, 0.25, 0.054], ["Li", "2e", 0.7419, 0.25, 0.749], ["Yb", "2e", 0.0198, 0.25, 0.3013], ["Yb", "2e", 0.1406, 0.25, 0.5622], ["Yb", "2e", 0.3121, 0.25, 0.7941], ["Yb", "2e", 0.5361, 0.25, 0.3722], ["Yb", "2e", 0.6441, 0.25, 0.9988], ["B", "2e", 0.4066, 0.25, 0.1834], ["B", "2e", 0.7133, 0.25, 0.5765], ["B", "2e", 0.9094, 0.25, 0.1098], ["O", "2e", 0.0403, 0.25, 0.1615], ["O", "2e", 0.1101, 0.25, 0.7038], ["O", "2e", 0.3313, 0.25, 0.0963], ["O", "2e", 0.3458, 0.25, 0.2525], ["O", "2e", 0.3505, 0.25, 0.6548], ["O", "2e", 0.4197, 0.25, 0.9378], ["O", "2e", 0.5491, 0.25, 0.2078], ["O", "2e", 0.5804, 0.25, 0.5843], ["O", "2e", 0.7359, 0.25, 0.4925], ["O", "2e", 0.7962, 0.25, 0.1478], ["O", "2e", 0.8221, 0.25, 0.6523], ["O", "2e", 0.8779, 0.25, 0.0182], ["O", "2e", 0.9856, 0.25, 0.4321]], "relaxed_in": "r²SCAN", "starting_structure": "a measured one from the Crystallography Open Database"}, "values": {"magnetic_order": "ferrimagnetic", "kind_of_order_is_decided_in_this_method": false, "net_moment_μB_per_formula_unit": 2.0, "magnetisation_T": 0.087, "site_moments_μB": {"Yb1": [0.91, -0.91], "Yb2": [0.93, -0.93], "Yb3": 0.93, "Yb4": [0.91, -0.91], "Yb5": 0.92, "O2": [0.05, -0.01], "O5": [0.05, -0.05], "O6": 0.06, "O13": [0.03, -0.03]}, "with_spin_orbit": {"sizes_of_spin_moments_μB": {"Yb": 0.85}, "net_spin_moment_μB_per_formula_unit": 1.83}, "without_it_on_the_same_k_points": {"sizes_of_spin_moments_μB": {"Yb": 0.92}, "net_spin_moment_μB_per_formula_unit": 2.0}, "list_of_orders": [{"order": "spins opposed in none of the Yb1–Yb2 pairs at 3.47 Å, all of the Yb2–Yb2 pairs at 3.47 Å, none at 3.52 Å, none of the Yb2–Yb3 pairs at 3.57 Å, all of the Yb4–Yb4 pairs at 4.58 Å and none of the Yb1–Yb5 pairs at 5.22 Å", "energy_meV_per_magnetic_atom": -0.4}, {"order": "spins opposed in none of the Yb1–Yb2 pairs at 3.47 Å, all of the Yb2–Yb2 pairs at 3.47 Å, none at 3.52 Å, none of the Yb2–Yb3 pairs at 3.57 Å, none of the Yb4–Yb4 pairs at 4.58 Å and none of the Yb1–Yb5 pairs at 5.22 Å", "energy_meV_per_magnetic_atom": -0.4}, {"order": "the ground state's order (spins opposed in none of the Yb1–Yb2 pairs at 3.47 Å, all of the Yb2–Yb2 pairs at 3.47 Å, none at 3.52 Å, half of the Yb2–Yb3 pairs at 3.57 Å, all of the Yb4–Yb4 pairs at 4.58 Å and half of the Yb1–Yb5 pairs at 5.22 Å)", "energy_meV_per_magnetic_atom": -0.3}, {"order": "parallel spins", "energy_meV_per_magnetic_atom": 0}, {"order": "spins opposed in all of the Yb1–Yb2 pairs at 3.47 Å, none of the Yb2–Yb2 pairs at 3.47 Å, none at 3.52 Å, none of the Yb2–Yb3 pairs at 3.57 Å, all of the Yb4–Yb4 pairs at 4.58 Å and all of the Yb1–Yb5 pairs at 5.22 Å", "energy_meV_per_magnetic_atom": 0.1}]}, "ground_state": {"method": "r²SCAN", "program": "dft", "energy_above_hull_meV_per_atom": 11}, "notes_on_the_results": {"notes": ["By their coarse meshes of k-points, the list's energies can be several meV off.", "The lowest orders that were compared lie within 1 meV per magnetic atom of each other, so in this method the crystal would order only below about 10 K, if at all, unless other pairs of spins couple more strongly.", "The magnetic order is undecided, since the lowest states are too close to rank with confidence. One of them has opposed spins and no net moment, and the values are for another. Spins are parallel out to 3.41 Å, and opposed in all of the Yb2–Yb2 pairs at 3.47 Å and in none of the Yb1–Yb1 pairs at 3.52 Å. The pairs that O bridges at over 140° are Yb–O–Yb at 5.22 Å (167°), half opposed.", "No state is clearly lower than this one, of those found from 55 collinear starts. The list's distances and energies, per Yb, are from rougher runs with fewer k-points, on the structure relaxed from parallel spins. With the full k-points, and relaxed only where that promised a gain, this state lies 0.3 meV per Yb below parallel spins. Relaxing this order promised next to no gain, so its structure is the one to which the parallel start relaxed. In the rougher runs, an opposed order at +2.2 meV per Yb has a gap in r²SCAN that is 0.12 eV wider than parallel spins'. The list leaves out further states, from −0.2 up.", "The ground state's band edges weren't searched for again with spin–orbit coupling, so its gap with that may be too wide."]}}